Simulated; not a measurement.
{"formula": "Sc3Au4Ge2Si2", "space_group": "Immm", "property": "relaxed structure and formation energy", "method": {"name": "r²SCAN", "program": "our DFT code", "known_error": "On alloys and other crystals with few anions or none in our tests, it missed measured formation enthalpies by 0.05 eV per atom and volumes by 1.5% on average. Its competing phases and elements may have used any of our builds. Put on one zero, their energies agreed within 0.13 meV per atom in nine of ten, but about one magnetic run in fifty ended in another state."}, "notes": ["A learned potential took the relaxation's first steps, and DFT finished it. No distortion of lower symmetry was looked for, except any that an order of spins or orbitals brings, so the crystal may be unstable against one.", "The values with spin–orbit coupling rest on a further run, with no atom moved. All the others leave it out. In our tests on six compounds, our DFT code and VASP differed by 0.01 eV per atom on average in the coupling's effect on the formation energy.", "The hull is built from a list of measured and predicted phases of these elements, in the same method. Most of those were relaxed by a learned potential and then loosely by DFT, which in a few left the potential's cell as it was.", "In our tests the cohesive energies of 22 transition metals missed by 0.4 eV per atom on average, and a compound carries its elements' errors in proportion.", "The states at the Fermi level are averaged over about 0.1 eV.", "A label such as Sc1 counts that element's sites, in the structure's order.", "The formation energy is relative to hcp Sc (ferromagnetic in r²SCAN, unlike the real metal; the moments lower that metal by about 40 meV per Sc atom), fcc Au, diamond Ge and diamond Si.", "Our list of phases has no other structure of this formula, so none was compared."], "structure": {"cell": {"a": 4.12, "b": 6.846, "c": 13.964}, "sites": [["Sc", "2a", 0, 0, 0], ["Sc", "4j", 0.5, 0, 0.3772], ["Au", "8l", 0, 0.2956, 0.3282], ["Ge", "4h", 0, 0.1855, 0.5], ["Si", "4i", 0, 0, 0.2164]], "relaxed_in": "r²SCAN", "before_relaxation": {"source": "a calculated one from the Open Quantum Materials Database", "space_group": "Immm", "cell": {"a": 4.151, "b": 6.905, "c": 14.056}, "sites": [["Sc", "2a", 0, 0, 0], ["Sc", "4j", 0.5, 0, 0.378], ["Au", "8l", 0, 0.295, 0.328], ["Ge", "4h", 0, 0.186, 0.5], ["Si", "4i", 0, 0, 0.2158]]}}, "values": {"formation_energy_eV_per_atom": -0.597, "energy_above_hull_meV_per_atom": 80, "cohesive_energy_eV_per_atom": 4.49, "band_gap_eV": 0.0, "states_at_fermi_level_per_eV_per_atom": 0.21, "unenhanced_sommerfeld_coefficient_mJ_per_K2_per_mol_of_atoms": 0.5, "density_g_per_cm3": 9.48, "volume_Å3_per_atom": 17.9, "magnetic_order": "none", "formation_energy_with_spin_orbit_eV_per_atom": -0.619, "band_gap_with_spin_orbit_eV": 0.0, "states_at_fermi_level_with_spin_orbit_per_eV_per_atom": 0.21, "dimensions_of_bonding": 3, "is_polar": false, "nearest_neighbours_Å": {"Au–Ge": 2.51, "Au–Si": 2.56, "Sc–Ge": 2.97}, "neighbours": {"Sc1": "4 Ge at 2.98 Å, 2 Si at 3.02 Å and 8 Au at 3.46 Å", "Sc2": "4 Ge at 2.97 Å, 6 Au (4 at 2.97 and 2 at 3.19 Å), 2 Si at 3.05 Å and 1 Sc at 3.43 Å", "Au": "1 Ge at 2.51 Å, 3 Si (1 at 2.56 and 2 at 2.57 Å), 3 Au (1 at 2.80 and 2 at 3.07 Å) and 5 Sc (2 at 2.97, 1 at 3.19 and 2 at 3.46 Å)", "Ge": "2 Au at 2.51 Å, 1 Ge at 2.54 Å and 6 Sc (4 at 2.97 and 2 at 2.98 Å)", "Si": "6 Au (2 at 2.56 and 4 at 2.57 Å) and 3 Sc (1 at 3.02 and 2 at 3.05 Å)"}, "lowest_mixture_of_other_formulas": [{"formula": "ScAuSi", "space_group": "P-6m2", "share_of_atoms": 0.545, "formation_energy_eV_per_atom": -0.805, "structure_is_from": "the Materials Project"}, {"formula": "ScAu2", "space_group": "I4/mmm", "share_of_atoms": 0.273, "formation_energy_eV_per_atom": -0.874, "structure_is_from": "the Materials Project"}, {"formula": "Ge", "share_of_atoms": 0.182}], "energy_above_that_mixture_meV_per_atom": 80}, "notes_on_the_results": {"notes": ["No lower state came from starting with parallel or opposed spins."]}, "run_times": {"relaxation_and_ground_state": ["The learned potential PET-MAD, first guess at the structure, which DFT may not use (11 atoms): 13 s on 4 vCPUs (Intel Xeon).", "Our DFT code, r²SCAN single point, 9 runs (11 atoms): from 8 s (48 k-points, spin-polarised) to 22 s (480 k-points) on 4 vCPUs (AMD EPYC), summing to 1.9 min.", "Our DFT code, r²SCAN single point, 4 runs (22 atoms, spin-polarised, light settings): from 16 s (120 k-points) to 30 s (80 k-points) on 16 vCPUs (AMD EPYC), summing to 81 s.", "Our DFT code, r²SCAN relaxation, 2 runs (11 atoms): 9 s (480 k-points, 4 steps) and 13 s (192 k-points, 6 steps) on 16 vCPUs (AMD EPYC).", "Our DFT code, r²SCAN single point with band energies (11 atoms, 240 k-points, bands at 193 k-points): 14 s on 16 vCPUs (AMD EPYC).", "Our DFT code, r²SCAN single point with density of states (11 atoms, 135 k-points, 1,080-point k-mesh for the density of states): 12 s on 16 vCPUs (AMD EPYC).", "Our DFT code, r²SCAN+SOC single point with density of states (11 atoms, 135 k-points, 1,080-point k-mesh for the density of states): 35 s on 16 vCPUs (Intel Xeon).", "Together these used 52 vCPU-minutes."]}}